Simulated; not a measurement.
{"formula": "TiW3", "space_group": "Immm", "property": "phonon-limited electrical resistivity", "method": {"name": "Harmonic phonons and their coupling to the electrons by linear response in PBEsol, with spin–orbit coupling, and then the Boltzmann equation, whose result our own script scales to the converged plasma energy", "program": "dft", "known_error": "In our tests on 16 heavy metals it gave 0.6 to 1.3 times the measured resistivities, and typically 0.85 times."}, "notes": ["Its metals are perfectly ordered here, and a real alloy of them may not be. The resistivity is the ordered model's. Scattering by disorder is left out, and can far outweigh the phonons', so the disordered alloy's may be many times higher.", "The mesh of phonons stands for a supercell 13 Å wide. The electrons' smearing of 0.4 eV, with which the phonons were calculated, can hide a weak charge-density wave. For the sums over the Fermi surface, the phonons and their coupling were interpolated onto a much denser mesh.", "The resistivity that is given without an axis is the inverse of the conductivity's mean over directions, the mean free path is a mean too, and the plasma energy a root mean square.", "In our tests on 19 superconductors, which were without spin–orbit coupling, λ in PBEsol missed the value inferred from experiment by a factor of 1.4 on average.", "It's in PBEsol since we don't run r²SCAN's linear response with spin–orbit coupling."], "caution": "Some of these results are doubtful; see the notes after them.", "structure": {"cell": {"a": 3.159, "b": 4.448, "c": 9.016}, "sites": [["Ti", "2a", 0, 0, 0], ["W", "2c", 0.5, 0.5, 0], ["W", "4j", 0.5, 0, 0.2562]], "relaxed_in": "r²SCAN", "starting_structure": "a calculated one, made by putting other elements into a structure from the Materials Project or the Crystallography Open Database and relaxing it with the learned potential PET-OMat"}, "values": {"resistivity_300K_microohm_cm": 12, "resistivity_by_axis_300K_microohm_cm": {"a": 9.1, "b": 12, "c": 16}, "resistivity_rise_300K_percent_per_K": 0.38, "resistivity_77K_microohm_cm": 1.4, "resistivity_of_8nm_wire_along_best_of_three_axes_300K_microohm_cm": 18, "current_weighted_mean_free_path_300K_nm": 9.4, "drude_lifetime_300K_fs": 14, "electronic_thermal_conductivity_by_wiedemann_franz_300K_W_per_m_K": 62, "plasma_energy_eV": 5.5, "plasma_energy_by_axis_eV": {"a": 6.2, "b": 5.5, "c": 4.6}, "root_mean_square_fermi_speed_1e6_m_per_s": 0.48, "states_of_both_spins_at_fermi_level_per_eV_per_atom": 0.78, "electron_phonon_coupling_lambda": 0.34, "transport_electron_phonon_coupling": 0.34, "phonon_energy_below_which_half_of_the_transport_coupling_lies_meV": 21, "phonon_energy_below_which_half_of_the_resistivity_at_77K_lies_meV": 18}, "ground_state": {"method": "r²SCAN", "program": "dft", "energy_above_hull_meV_per_atom": 23, "magnetic_order": "none"}, "notes_on_the_results": {"notes": ["The values aren't for the structure given, but for the one to which it relaxes again in PBEsol without spin–orbit coupling, where its volume is 1.8% smaller.", "The density of states is averaged over much less than 0.1 eV, and a mean over that range differs from it.", "In μΩ cm, the resistivity is 1207 times the transport coupling, λ_tr, over the square of the plasma energy in eV, times 0.93 for how fully 300 K excites the phonons, and times 0.92 for the rest: the current favours the states that scatter least, and the bands change within kT of the Fermi level. The rise with temperature and the value at 77 K are by Ziman's formula, which at 77 K lay 10 to 80% above the full Boltzmann equation in our tests.", "The wire is a square one along a, the best of three directions at right angles, whose walls scatter every electron diffusely. Wires in other directions may differ: in our two tests on cubic metals, they gave up to 7% more in NiAl, and about twice as much in ReO₃.", "The mean free path isn't scaled to the converged plasma energy, and its convergence with the mesh for the Fermi surface wasn't checked. With an eighth of the points on the mesh for the Fermi surface, the resistivity comes out 3% lower, and changes by up to 4% along single directions, and the wire's differs by 1%. The full mesh's density of states is within 3% of the converged one. The phonons' own mesh wasn't refined. At q = (0, 0.5, 0.5) and q = (0.5, 0, 0.5) in the reciprocal axes of the cell that is given, where a distortion would double the primitive cell, the phonons are merely interpolated, so an instability there could be missed."]}, "run_times": {"this_property": ["PBEsol single point (4 atoms, 135 k-points): 2 s on 4 vCPUs (AMD EPYC 9R45).", "PBEsol relaxation (4 atoms, 576 k-points, 7 steps): 7 s on 4 vCPUs (AMD EPYC 9R45).", "PBEsol relaxation (4 atoms, 3,456 k-points, 6 steps): 13 s on 16 vCPUs (AMD EPYC).", "PBEsol+SOC DFPT electron–phonon coupling with its ground state, Boltzmann resistivity and Eliashberg equations (4 atoms, 864 k-points, 32-point q-mesh, 16,384-point fine k- and q-mesh): 1.9 h on 60 vCPUs (AMD EPYC).", "Together these used 115 vCPU-hours."]}}